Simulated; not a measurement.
{"formula": "HgCd3Te4", "space_group": "P-4m2", "property": "point defect", "of": {"defect": "F on Te's site", "site": ["Te", "2g", 0, 0.5, 0.1256]}, "method": {"name": "r²SCAN+rVV10 supercell at one k-point, searched from several starting structures in PBEsol, corrected for its size, and set against HSE06's band edges", "program": "VASP 6.6.1, with our DFT code for the band edges and the permittivity, and pydefect 0.10.1 for the correction", "known_error": "Twenty donors' levels were 0.15 eV from measured ones on average, but the seven deeper than 0.1 eV were 0.4 off and the worst 1.4; formation energies were 0.5 eV off for Schottky and Frenkel pairs, nearly all in halides, and a like calculation of neutral oxygen vacancies was 0.8 eV off."}, "notes": ["F₂ is taken as no richer than at 1000 K and 1 bar, and all else is at 0 K.", "Only the nearest neighbours are listed, so longer bonds may be left out.", "The remaining notes are on the crystal's structure and ground state.", "The ground state's two gaps alone don't show whether spin–orbit coupling has inverted the bands.", "Without spin–orbit coupling, a narrow gap in r²SCAN+rVV10 of a compound of Sb, Te, Hg or Tl can be too wide as well as too narrow.", "With spin–orbit coupling a gap in r²SCAN+rVV10 is usually too narrow, unless the bands are inverted, so it needn't be nearer the real one than the gap without."], "caution": "Some of these results are doubtful; see the notes after them.", "values": {"host_band_gap_eV": 1.11, "stable_charges": [1, -1], "transition_levels": [{"charges": "+1/-1", "above_valence_band_eV": 0.77, "below_conduction_band_eV": 0.34}], "formation_energy_with_fermi_level_at_valence_band_top_eV": {"+1": 0.5, "-1": 2.04}, "formation_energy_with_fermi_level_in_mid_gap_eV": 1.06, "growth_for_these_energies": {"favours_the_defect": "most", "chemical_potentials_from_elements_at_0_K_eV": {"F": -3.44, "Te": -0.32}, "in_equilibrium_with": ["elemental Hg", "solid CdTe from the Materials Project", "solid CdF₂ from the Materials Project"]}}, "structure": {"cell": {"a": 4.611, "c": 13.03}, "sites": [["Hg", "1a", 0, 0, 0], ["Cd", "1d", 0, 0, 0.5], ["Cd", "2f", 0.5, 0.5, 0.2501], ["Te", "2g", 0, 0.5, 0.1256], ["Te", "2g", 0, 0.5, 0.625]], "relaxed_in": "r²SCAN+rVV10", "starting_structure": "a calculated one from the Alexandria database"}, "ground_state": {"method": "r²SCAN+rVV10", "program": "our DFT code", "energy_above_hull_meV_per_atom": 3, "magnetic_order": "none"}, "notes_on_the_results": {"notes": ["Charges from +1 to −1 were calculated, in a supercell of 48 atoms whose images lie 10.3 Å apart. There, at one mean-value k-point, away from Γ, VASP relaxed ten defect structures with PBEsol, and then, with r²SCAN+rVV10, the best at each charge that the defect held. A relaxation stops, often at its first step in the second functional, once it is predicted to gain under 4 meV more in the first or 8 meV in the second, and that gain is counted. One that runs out of steps may have up to 50 meV left. The size correction (after Kumagai and Oba) uses a static permittivity of 12.3 to 13.4 by axis. Of two sites it is on the one that is lowest at a charge of +1, by 0.81 eV in PBEsol. Its other charges were started only there, and on another site its levels may differ.", "Aligned by the mean electrostatic potential, HSE06's valence-band top lies 0.22 eV below r²SCAN+rVV10's, and its conduction-band bottom 0.20 eV above r²SCAN+rVV10's, whose gap is 0.70 eV with the supercell's settings. These values leave out spin–orbit coupling, which narrows the ground state's gap by 0.25 eV. Unless it is said below, a deep level stays put while those edges move, so its depth changes by that edge's shift.", "The level (+1/−1) takes more than one electron at once (negative U), and there the charge 0 lies 0.33 eV higher by a hydrogen-like estimate.", "At a charge of +1, it has 2 Cd at 2.20 Å, where Te had 2 Cd at 2.82 Å and 2 Hg at 2.83 Å (of which 2 Hg are now 4.11 Å away), and lies 0.9 Å off the site. At a charge of −1, it has 2 Cd at 2.20 Å and 1 Hg at 2.79 Å, where Te had 2 Cd at 2.82 Å and 2 Hg at 2.83 Å (of which 1 Hg is now 3.80 Å away), and lies 1.4 Å off the site, and one Hg atom has moved 1.8 Å towards the defect's site.", "These energies put the crystal 3 meV per atom above its competing phases of other formulas, which is within the functional's error, so it is taken as level with them, which narrows the chemical potentials' range or fixes them."]}, "run_times": {"this_property": ["Our DFT code, r²SCAN single point, 2 runs (8 atoms): 8 s (32 k-points) and 12 s (128 k-points) on 4 vCPUs (AMD EPYC).", "Our DFT code, r²SCAN single point with band energies, 3 runs (8 atoms): from 11 s (100 k-points, bands at 3 k-points) to 29 s (100 k-points, bands at 63 k-points) on 4 vCPUs (AMD EPYC), summing to 52 s.", "Our DFT code, HSE06 single point (8 atoms, 50 k-points): 45 s on 16 vCPUs (AMD EPYC).", "Our DFT code, r²SCAN DFPT Γ-point phonons, permittivity and Born charges with their ground state (8 atoms, 128 k-points, further k-points of its own for the field's response): 83 s on 16 vCPUs (AMD EPYC).", "pydefect, finite-size charge corrections, 9 runs: 2 to 3 s each on 4 vCPUs, summing to 20 s.", "Its runs, timed or not, include those on the perfect crystal, and any on an element, but not those behind its hull of competing phases."]}}